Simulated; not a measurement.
{"formula": "InS", "space_group": "R-3m", "property": "Bader charges", "method": {"name": "r²SCAN, with Bader's analysis of the density", "program": "our DFT code", "known_error": "In our tests on over 100 crystals, our DFT code's and VASP's mean charges of an element differed by 0.01 e in the median, and by about 0.3 e at most, in perchlorates, where our DFT code's match a calculation with all the electrons."}, "notes": ["Sites are numbered by element in the order of the structure's list, and are given only where an element's atoms differ by 0.05 e or more.", "A Bader charge is not an oxidation state: in a salt it's usually smaller, and in an alloy it also counts how the atoms share the space.", "Our own script averages the atoms' charges, and gives any maximum of the density on a bond between two like atoms of a non-metal or metalloid to those atoms."], "caution": "The crystal's structure or ground state is in some doubt; see the notes after the results.", "values": {"mean_charges_e": {"In": 1.05, "S": -1.05}, "charges_of_unlike_sites_e": {"In1": 0.69, "In2": 1.41}, "mean_basin_volumes_Å3": {"In": 21.2, "S": 26.4}}, "structure": {"cell": {"a": 3.853, "c": 22.187}, "sites": [["In", "3a", 0, 0, 0], ["In", "3b", 0, 0, 0.5], ["S", "6c", 0, 0, 0.2322]], "relaxed_in": "r²SCAN", "starting_structure": "a calculated one from the Alexandria database"}, "ground_state": {"method": "r²SCAN", "program": "our DFT code", "energy_above_hull_meV_per_atom": 107, "magnetic_order": "none"}, "notes_on_the_results": {"notes": ["The remaining notes are on the crystal's structure and ground state.", "The crystal lies 107 meV per atom above another structure of this formula, one built by analogy with a form of InSe, in space group P6_3/mmc.", "Another structure of this formula, a measured one (COD 1540925) in space group Pnnm, lies 102 meV per atom below the crystal.", "In r²SCAN, a gap as narrow as this crystal's is often half the real one, or less."]}, "run_times": {"this_property": ["Our DFT code, r²SCAN single point with Bader charges (4 atoms, 400 k-points): 7 s on 4 vCPUs (Intel Xeon)."]}}